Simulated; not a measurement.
{"material": "amorphous Al₇₇Y₂₃ oxide", "family": "amorphous high-κ oxides", "design": {"base": "Al", "second": "Y", "second_percent": 23, "third": null, "third_percent": 0, "fourth": null, "fourth_percent": 0, "nitrogen": 0}, "nominal_atomic_percent": {"Al": 30.8, "O": 60.0, "Y": 9.2}, "method": "One cell of this glass, which learned potentials quenched from the melt and DFT then relaxed. One cell's values scatter about the glass's. Springs kept the hot anions from pairing. So fast a quench leaves more disorder than a real glass has, and the composition may really crystallise or unmix. VASP then calculated the cells in r²SCAN+rVV10 at one k-point, without spin. A cell counts as relaxed if no force is over 0.15 eV/Å. A learned potential proposes how the ions follow a strain or a field, and directions in which it slides are pinned. That can leave one cell's modulus a fifth too high. The moduli are Voigt's averages, an upper bound. Neighbours are counted within 1.32 times the cation's usual distance to its three nearest anions, and their means are over the cations. The mean bond length averages each kind of bond's median. The formation energy is from the elements' crystals and molecules, whose runs had their own cutoff and k-meshes, with no correction. The electrons' responses are plain r²SCAN's. The spectrum is of independent electrons on a finer mesh, with the empty bands raised by HSE06's shift. Tauc's line is fitted where α is 30,000 to 200,000 per cm, and no gap is given where it ends well below the cells' lowest transitions. The index is at 633 nm, from ε∞ in a finite field, with that spectrum's dispersion.", "check_against_measurements": {"summary": "Against measurements on dense films and bulk glasses of oxides and oxynitrides, this method's mean error, and its root-mean-square error in a change, were: density 1% low and 5% (45 cases); Young's modulus 18% low and 21% (29 cases); index 1% high and 3% (34 cases); dielectric constant κ 3% low and 37% (76 cases); Tauc gap 13% low and 23% (31 cases, and 1 with no value). Over amorphous materials of all sorts, they were 1% high and 2% for 50 bond lengths, and 1% high and 13% for 53 coordination numbers. No formation energy or thermal conductivity was compared.", "properties": {"density": {"bar": "met", "least_change_taken_as_resolved": "12%"}, "Young's modulus": {"bar": "missed, with an error in a change of 21% (23% among films), against a bar of 11% and 64% for predicting no change", "least_change_taken_as_resolved": "26%"}, "refractive index": {"bar": "missed, with an error in a change of 4.1% among films, against a bar of 3.5% and 19% for predicting no change", "least_change_taken_as_resolved": "7%"}, "dielectric constant κ": {"bar": "missed, with an error in a change of 37% (45% among films), against a bar of 15% and 90% for predicting no change", "least_change_taken_as_resolved": "57%"}, "Tauc gap": {"bar": "missed, with an error in a change of 23%, against a bar of 9% and 39% for predicting no change", "least_change_taken_as_resolved": "26%"}, "mean bond length": {"bar": "missed, with an error in a change of 2.7% among films, against a bar of 2% and 22% for predicting no change", "least_change_taken_as_resolved": "4%"}, "mean coordination number": {"bar": "missed, with an error in a change of 13% (15% among films), against a bar of 10% and 69% for predicting no change", "least_change_taken_as_resolved": "17%"}}}, "atoms_in_the_cell": {"Al": 31, "O": 60, "Y": 9}, "density_g_per_cm3": 3.47, "youngs_modulus_gpa": 129.996, "mean_coordination": 4.8, "mean_bond_length_angstrom": 1.953, "formation_energy_ev_per_atom": -3.361, "static_dielectric_constant": 8.596, "refractive_index": 1.713, "tauc_gap_ev": 5.681, "bulk_modulus_gpa": 103.85, "shear_modulus_gpa": 50.333, "electronic_dielectric_constant": 2.881, "hse06_gap_between_levels_at_gamma_ev": 4.882, "failures": [], "structure_from_the_learned_potential": {"cubic_cell_side_angstrom": 10.769, "positions_angstrom": {"Al": [[8.178, 9.914, 4.209], [5.495, 10.429, 7.409], [2.382, 9.951, 0.634], [2.461, 2.608, 0.387], [10.606, 8.682, 2.025], [10.097, 1.544, 4.939], [2.532, 9.638, 8.462], [3.089, 8.574, 2.708], [5.145, 3.413, 0.691], [7.308, 2.265, 4.648], [4.034, 0.003, 4.852], [2.248, 8.403, 5.562], [7.298, 5.334, 10.616], [8.35, 8.903, 7.41], [8.851, 10.388, 0.915], [4.349, 0.85, 9.816], [6.403, 7.344, 8.553], [10.741, 6.419, 4.32], [6.77, 9.645, 10.033], [3.994, 4.137, 9.101], [4.472, 2.725, 3.303], [7.698, 2.914, 1.869], [1.533, 5.084, 9.232], [4.902, 2.359, 6.574], [3.58, 6.758, 7.175], [10.438, 2.009, 1.698], [1.777, 0.97, 6.562], [7.991, 5.073, 4.598], [6.528, 4.665, 7.517], [10.637, 9.439, 5.929], [2.993, 5.652, 3.894]], "O": [[2.847, 0.826, 0.079], [4.703, 2.568, 9.863], [2.333, 3.512, 9.559], [1.668, 0.388, 8.191], [6.684, 9.022, 3.44], [4.864, 3.889, 7.508], [1.502, 10.129, 5.824], [9.231, 9.589, 2.7], [5.191, 9.889, 5.817], [8.719, 2.408, 5.664], [5.891, 1.341, 7.642], [10.628, 1.746, 3.362], [7.352, 0.685, 3.933], [3.886, 4.216, 3.99], [3.919, 9.252, 1.308], [6.436, 6.286, 1.05], [8.394, 10.527, 9.803], [7.971, 1.194, 1.303], [0.104, 5.282, 8.27], [7.748, 3.579, 8.047], [7.703, 3.634, 3.574], [3.268, 9.197, 4.306], [6.936, 5.362, 5.994], [9.687, 2.009, 8.845], [6.974, 3.635, 0.243], [0.521, 7.906, 5.202], [2.63, 8.284, 7.334], [5.686, 8.184, 9.9], [8.057, 8.724, 5.691], [3.643, 3.026, 1.59], [5.276, 7.185, 7.203], [9.896, 8.684, 0.405], [10.49, 0.494, 0.749], [1.522, 9.175, 2.056], [10.182, 7.076, 2.706], [3.069, 5.66, 8.439], [5.619, 2.516, 5.018], [7.417, 6.458, 3.733], [4.22, 0.897, 3.389], [8.924, 5.938, 0.188], [4.136, 10.35, 8.577], [4.466, 4.898, 10.652], [1.793, 9.172, 9.962], [8.196, 7.469, 8.399], [6.483, 5.635, 9.035], [9.661, 5.312, 5.099], [6.814, 9.518, 8.092], [5.903, 2.546, 2.149], [9.638, 10.595, 5.141], [3.113, 6.709, 5.433], [0.97, 3.024, 1.078], [7.293, 9.363, 0.932], [5.842, 0.329, 10.494], [1.276, 5.527, 3.555], [3.468, 1.289, 6.101], [1.077, 6.009, 10.655], [9.342, 3.42, 1.51], [0.502, 2.054, 6.188], [10.071, 9.29, 7.616], [3.562, 6.897, 2.678]], "Y": [[7.938, 7.55, 1.999], [7.55, 1.915, 9.44], [9.799, 3.545, 7.28], [10.108, 7.101, 9.576], [4.519, 6.95, 0.56], [6.047, 0.1, 2.142], [6.202, 7.615, 5.086], [10.548, 0.155, 9.335], [0.053, 5.017, 1.555]]}}, "structure_relaxed_by_dft": {"cubic_cell_side_angstrom": 10.751, "positions_angstrom": {"Al": [[8.169, 9.903, 4.208], [5.489, 10.411, 7.392], [2.357, 9.93, 0.636], [2.45, 2.599, 0.382], [10.584, 8.664, 2.047], [10.078, 1.557, 4.936], [2.524, 9.63, 8.44], [3.089, 8.546, 2.699], [5.137, 3.401, 0.69], [7.296, 2.26, 4.638], [4.024, 10.743, 4.837], [2.243, 8.387, 5.551], [7.285, 5.328, 10.594], [8.344, 8.893, 7.404], [8.854, 10.36, 0.909], [4.339, 0.843, 9.803], [6.388, 7.344, 8.531], [10.716, 6.397, 4.328], [6.763, 9.627, 10.015], [3.992, 4.127, 9.086], [4.453, 2.707, 3.294], [7.681, 2.908, 1.864], [1.536, 5.081, 9.223], [4.899, 2.355, 6.554], [3.573, 6.744, 7.157], [10.409, 2.013, 1.685], [1.778, 0.981, 6.535], [7.973, 5.062, 4.601], [6.515, 4.658, 7.516], [10.618, 9.42, 5.916], [2.981, 5.627, 3.894]], "O": [[2.834, 0.82, 0.076], [4.692, 2.557, 9.843], [2.327, 3.504, 9.539], [1.674, 0.404, 8.165], [6.674, 9.011, 3.433], [4.855, 3.878, 7.497], [1.502, 10.114, 5.811], [9.217, 9.584, 2.706], [5.189, 9.869, 5.8], [8.695, 2.406, 5.666], [5.899, 1.338, 7.615], [10.582, 1.746, 3.349], [7.352, 0.691, 3.913], [3.852, 4.178, 4.003], [3.905, 9.236, 1.298], [6.42, 6.263, 1.061], [8.394, 10.496, 9.774], [7.976, 1.196, 1.28], [0.101, 5.288, 8.269], [7.744, 3.592, 8.068], [7.695, 3.629, 3.565], [3.264, 9.167, 4.298], [6.914, 5.343, 5.989], [9.686, 2.021, 8.837], [6.955, 3.635, 0.248], [0.517, 7.889, 5.196], [2.632, 8.273, 7.318], [5.679, 8.171, 9.893], [8.05, 8.717, 5.683], [3.633, 3.01, 1.586], [5.264, 7.182, 7.183], [9.877, 8.666, 0.427], [10.493, 0.49, 0.744], [1.517, 9.138, 2.058], [10.154, 7.058, 2.719], [3.068, 5.653, 8.426], [5.614, 2.514, 5.001], [7.415, 6.448, 3.731], [4.215, 0.882, 3.374], [8.909, 5.942, 0.18], [4.133, 10.331, 8.561], [4.453, 4.883, 10.64], [1.77, 9.16, 9.934], [8.183, 7.456, 8.388], [6.458, 5.637, 9.022], [9.64, 5.296, 5.123], [6.8, 9.492, 8.083], [5.894, 2.534, 2.146], [9.624, 10.592, 5.145], [3.094, 6.685, 5.425], [0.961, 3.027, 1.069], [7.291, 9.347, 0.926], [5.839, 0.33, 10.473], [1.266, 5.509, 3.551], [3.471, 1.286, 6.084], [1.089, 6.01, 10.645], [9.318, 3.427, 1.492], [0.516, 2.082, 6.159], [10.065, 9.27, 7.608], [3.554, 6.865, 2.673]], "Y": [[7.928, 7.529, 1.986], [7.55, 1.911, 9.439], [9.787, 3.564, 7.271], [10.105, 7.11, 9.551], [4.509, 6.928, 0.556], [6.043, 0.096, 2.134], [6.182, 7.609, 5.06], [10.544, 0.168, 9.31], [0.048, 5.022, 1.545]]}}, "run_times": ["melt and quench on the learned potential PET-MAD-S 1.6, 6 runs (100 atoms): 2,880 to 4,367 s each on 4 vCPUs (AMD EPYC, Intel Xeon).", "r²SCAN+rVV10 relaxation in VASP, 6 runs (100 atoms): 228 to 473 s each on 16 vCPUs (AMD EPYC, Intel Xeon).", "r²SCAN response to a field in VASP, 4 runs (100 atoms): 593 to 1,290 s each on 16 vCPUs (AMD EPYC, Intel Xeon).", "r²SCAN+rVV10 force constants in VASP, 4 runs (100 atoms): 442 to 588 s each on 16 vCPUs (AMD EPYC, Intel Xeon).", "r²SCAN+rVV10 elastic constants in VASP, 6 runs (100 atoms): 570 to 870 s each on 16 vCPUs (AMD EPYC, Intel Xeon).", "HSE06 levels in VASP, 4 runs (100 atoms): 105 to 214 s each on 16 vCPUs (AMD EPYC, Intel Xeon).", "r²SCAN optical spectrum in VASP, 4 runs (100 atoms): 358 to 546 s each on 16 vCPUs (AMD EPYC, Intel Xeon)."]}